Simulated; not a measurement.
{"formula": "K6VP4", "space_group": "P6_3mc", "property": "band gap", "method": {"name": "HSE06, without phonons or spin–orbit coupling", "program": "dft", "known_error": "In our tests HSE06 and r²SCAN disagreed on which magnets are half-metals, as on Co₂MnSi and Co₂FeSi, and we have no test of one spin's gap against measurement."}, "notes": ["The run keeps the crystal's symmetry, so it could miss a gap that needs orbitals or charges to order.", "HSE06 exaggerates a metal's splitting of the spins, and can make a half-metal of one that really has no such gap, or no moments.", "The remaining notes are on the crystal's structure and ground state.", "r²SCAN+rVV10 can give a metal moments that are too large, or that the real one lacks, and can choose the wrong order."], "structure": {"cell": {"a": 9.959, "c": 7.888}, "sites": [["K", "6c", 0.1445, 0.8555, 0], ["K", "6c", 0.4688, 0.5312, 0.3132], ["V", "2b", "1/3", "2/3", 0.7027], ["P", "2b", "1/3", "2/3", 0.9887], ["P", "6c", 0.2068, 0.7932, 0.6149]], "relaxed_in": "r²SCAN+rVV10", "starting_structure": "a calculated one from the Alexandria database"}, "values": {"band_gap_eV": 0.0, "gap_of_one_spin_eV": 1.7, "sizes_of_the_largest_moments_within_atomic_spheres_μB": {"V": 0.35, "P": 0.19}}, "ground_state": {"method": "r²SCAN+rVV10", "program": "dft", "energy_above_hull_meV_per_atom": 22, "band_gap_eV": 0.0, "magnetic_order": "ferromagnetic"}, "notes_on_the_results": {"notes": ["It is a half-metal in HSE06: the majority spin has a gap of 1.70 eV, with the Fermi level about 0.4 eV above the gap's lower edge.", "In r²SCAN+rVV10 it is a half-metal too.", "The remaining notes are on the crystal's structure and ground state.", "The ground state's Fermi level lies about 0.1 eV below a gap of about 0.9 eV, with 2 holes between them for every 22 atoms."]}, "run_times": {"this_property": ["HSE06 single point with band energies (22 atoms, 36 k-points, bands at 3 k-points, spin-polarised): 1.7 min on 32 vCPUs (AMD EPYC)."]}}